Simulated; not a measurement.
{"formula": "Y5RuAu2", "space_group": "Pbam", "property": "Mössbauer parameters", "of": {"nucleus": "197Au"}, "method": {"name": "r²SCAN", "program": "dft", "known_error": "Those of linear gold(I) were 11 to 38% too small, and those of square-planar gold(III) up to 1.9 mm/s off, most of all where the measured one is near zero."}, "notes": ["Spin–orbit coupling is left out, which can move the gradients at and beside Au. In our tests it moved some heavy elements' by next to nothing, and Bi's in Bi₂Se₃ by over half.", "The line was fitted to shifts from −1.47 to +2.45 mm/s, so one outside that range may be further off."], "values": {"sites": {"Au": {"isomer_shift_mm_per_s": null, "quadrupole_splitting_mm_per_s": -2.73, "Vzz_1e21_V_per_m2": -24.9, "asymmetry": 0.45, "Vzz_axis": "along c"}}}, "structure": {"cell": {"a": 7.374, "b": 11.691, "c": 4.664}, "sites": [["Y", "2a", 0, 0, 0], ["Y", "4g", 0.1533, 0.2971, 0], ["Y", "4h", 0.1798, 0.5853, 0.5], ["Ru", "2c", 0, 0.5, 0], ["Au", "4h", 0.0656, 0.8373, 0.5]], "relaxed_in": "r²SCAN", "starting_structure": "a calculated one from the Alexandria database"}, "ground_state": {"method": "r²SCAN", "program": "dft", "energy_above_hull_meV_per_atom": 10, "magnetic_order": "none"}, "notes_on_the_results": {"notes": ["The parameters are for atoms at rest. Velocities are for the γ ray of 77.3 keV. The splitting has the sign of eQVzz, for the ground level's tabulated quadrupole moment Q of +547 mb (Stone, IAEA, INDC(NDS)-0833, 2021).", "At Au the isomer shift comes out as +6.60 mm/s.", "By Löwdin's projections in the DFT code, Au's d orbitals hold 9.57 electrons, and dxy + dx²−y² − (dxz + dyz)/2 − dz² is +0.03, with z along the axis of Vzz. These counts move charge from anions to cations, so they compare only between sites with like neighbours, and to about 0.03 electron. A positive imbalance makes Vzz more positive, but uneven p orbitals, which aren't counted, often outweigh it.", "The isomer shift is against a source in Pt, from the density at the nucleus by a straight line that is fitted to the measured shifts of 12 sites. It misses those by nearly a fifth of their range, so the shift isn't given as a value."]}, "run_times": {"this_property": ["r²SCAN single point with electric field gradients (16 atoms, 462 k-points): 3.5 min on 4 vCPUs (Intel Xeon).", "r²SCAN single point with electric field gradients on a coarser k-mesh as a check (16 atoms, 240 k-points): 61 s on 4 vCPUs (Intel Xeon).", "r²SCAN single point (16 atoms, 240 k-points): 23 s on 16 vCPUs (AMD EPYC).", "Together these used 24 vCPU-minutes."]}}